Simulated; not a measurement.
{"step": "Ga• + HF → Ga–F + H", "site": "a dangling bond on Ga, backed by three N", "place": "0.9 Å into the GaN from interface 1, the Ga face, (0001), of GaN under Al₂SiO₅", "stack": "Al₂SiO₅ on GaN(0001)", "series": ["a molecule that passivates one dangling bond and frees an H atom (at H165, a dangling bond on Ga, backed by three N) in a stack of Al₂SiO₅ on GaN(0001), by the molecule"], "model": "The clean cell has 275 atoms and is 11.5 × 11.5 Å in the plane. It repeats 13 Å of GaN and 11 Å of amorphous Al₂SiO₅, with no vacuum. The cell is a periodic stack of 13 Å of GaN(0001), at its own r²SCAN lattice in the plane, and 11 Å of amorphous Al₂SiO₅, of about 2.8 g/cm³. The channel's two faces have 14 Ga–O, 7 N–Al, 5 N–Si, 3 N–H and 1 Ga–H bonds. The film has just enough oxygen to close every shell. The learned potentials NEP89 and PET-MAD melted the film and cooled it over about 110 ps, with restraints that kept the faces' chosen bonds, the layers and a small dipole, and kept it from crystallising. It was chosen from several such quenches for a clean gap and a weak field in the channel, in r²SCAN. r²SCAN made and undid 12 defects in it, to let it settle, and relaxed its atoms and its period. A real interface has many local structures, and this is only one model.", "method": "Plane-wave PAW DFT in our DFT code, with waves that fade out about a cutoff of 510 eV and end at 561, the one k-point (¼, ¼, ¼) and 0.01 eV of Gaussian smearing. A model of springs sketched routes for this step, with its possible partners and the sides from which they meet. PET-MAD and another learned potential followed those, and proposed 3 routes. The meta-GGA r²SCAN took a single point at each one's top, and relaxed the ends of each, with all atoms free in a fixed lattice. It ran a climbing-image nudged elastic band of five inner images on 2 of them, and the one with about the lowest top is given, with a preference for the named bonds and for low ends. The screened hybrid HSE06 then relaxed that route's ends and band again. The values in the double range-separated hybrid HISS and the long-range corrected hybrid LC-ωPBE are single points on HSE06's structures. The values in r²SCAN+rVV10 and the GGA RPBE are single points on r²SCAN's structures. The periodic images of each stage's fitted dipole are removed by this study's own model of layered dielectrics. Every functional's start, top and end were solved with a search for lower electronic states. This is one step at one site of one model, and another mechanism can be lower. The energies have no vibrations, tunnelling or temperature.", "known_errors": "Against 10 measured activation energies of H₂'s reaction with dangling bonds and of the H's loss, with zero-point terms, HSE06 was 0.35 eV off on average (16% of their size). That missed our marks, but beat predicting no change between like cases. The others' mean misses were: HISS 0.36 eV (17%), r²SCAN 0.39 eV (18%). At the Si and Ge of a channel, its barriers counted from H₂ in the gas were on average 0.33 eV too low (21%), and its energies to free an H atom 0.48 eV too high (18%). Some of the measured barriers count from H₂ dissolved in the oxide, which could move that first error by 0.1 eV (6%) either way. Those are all in Si, SiGe, SiC or SiO₂, and no other material's, passivant's or step's energy was checked. In 162 cases drawn at random, a wider search from another seed found a top over 0.1 eV lower in r²SCAN for 11, by up to 1.05 eV (65% of its barrier). In 124 cases, VASP's r²SCAN barrier on the same structures differed by 0.01 eV on average (0.9%). A site alone was relaxed once from the clean stack's structure, with no search for lower forms. ", "notes": ["In r²SCAN the start lies under 0.03 eV below the top, and so is hardly a minimum.", "The two paths differ in whether O198–Al246 changes, so some of the functionals' spread may come from that."], "conventions": "The reaction energy is the end's less the start's. Each is this route's own local minimum, with the reactants or the products side by side, and their lowest form can lie well under it. Atoms keep their numbers in the clean stack, but for added ones and the site's own H, which follow those, and z runs across the layers. Each near atom is given in one periodic image, so a bond may cross the cell's edge. An IAO charge is an atom's charge in our DFT code's intrinsic atomic orbitals.", "bonds_in_HSE06": {"broken": ["Ga150–H277", "O198–Al246", "F276–H277"], "formed": ["Ga150–F276", "O154–Al235"]}, "barrier_eV": {"HSE06": 0.15, "HISS": 0.17, "LC-ωPBE": 0.13, "r²SCAN": 0.03, "r²SCAN+rVV10": 0.02, "RPBE": 0.01}, "reverse_barrier_eV": {"HSE06": 0.58, "HISS": 0.66, "LC-ωPBE": 0.6, "r²SCAN": 0.67, "r²SCAN+rVV10": 0.68, "RPBE": 0.57}, "reaction_energy_eV": {"HSE06": -0.43, "HISS": -0.49, "LC-ωPBE": -0.47, "r²SCAN": -0.64, "r²SCAN+rVV10": -0.65, "RPBE": -0.56}, "eV over the neutral dangling bond alone and HF in the gas": {"start": {"HSE06": 1.3, "HISS": 1.23, "LC-ωPBE": 1.17, "r²SCAN": 1.14, "r²SCAN+rVV10": 0.95, "RPBE": 2.0}, "top": {"HSE06": 1.45, "HISS": 1.4, "LC-ωPBE": 1.3, "r²SCAN": 1.16, "r²SCAN+rVV10": 0.97, "RPBE": 2.01}, "end": {"HSE06": 0.87, "HISS": 0.74, "LC-ωPBE": 0.7, "r²SCAN": 0.49, "r²SCAN+rVV10": 0.29, "RPBE": 1.44}}, "eV over the neutral passivated site alone and a free H atom": {"start": {"HSE06": 0.69, "HISS": 0.81, "LC-ωPBE": 0.78, "r²SCAN": 0.69, "r²SCAN+rVV10": 0.61, "RPBE": 0.9}, "top": {"HSE06": 0.84, "HISS": 0.98, "LC-ωPBE": 0.91, "r²SCAN": 0.71, "r²SCAN+rVV10": 0.64, "RPBE": 0.91}, "end": {"HSE06": 0.27, "HISS": 0.32, "LC-ωPBE": 0.31, "r²SCAN": 0.04, "r²SCAN+rVV10": -0.04, "RPBE": 0.34}}, "reaction_energy_between_the_separated_parts_eV": {"HSE06": 0.61, "HISS": 0.42, "LC-ωPBE": 0.39, "r²SCAN": 0.45, "r²SCAN+rVV10": 0.34, "RPBE": 1.1}, "agreement_of_the_functionals": {"spread_of_the_barrier": "0.16 eV, or 107% of HSE06's barrier", "all_give_the_reaction_energy_one_sign": true}, "paths": {"HSE06": {"distance_along_it_angstrom": [0.0, 0.43, 0.83, 1.37, 1.96, 2.56, 3.08], "uncorrected_energy_eV": [0.0, 0.05, 0.15, -0.03, -0.28, -0.38, -0.43], "lengths_angstrom": {"Ga150–F276": [2.65, 2.55, 2.38, 2.05, 1.88, 1.85, 1.85], "Ga150–H277": [1.83, 1.8, 1.75, 1.84, 2.2, 2.42, 2.39], "O154–Al235": [2.79, 2.79, 2.78, 2.75, 2.63, 2.32, 2.15], "O198–Al246": [2.01, 2.04, 2.07, 2.14, 2.28, 2.7, 3.08], "F276–H277": [1.04, 1.1, 1.37, 1.72, 2.05, 2.22, 2.28]}}, "r²SCAN": {"distance_along_it_angstrom": [0.0, 0.41, 0.77, 1.16, 1.52, 1.89, 2.22], "uncorrected_energy_eV": [0.0, 0.03, -0.07, -0.34, -0.53, -0.62, -0.64], "lengths_angstrom": {"Ga150–F276": [2.58, 2.42, 2.24, 2.0, 1.89, 1.86, 1.85], "Ga150–H277": [1.81, 1.74, 1.73, 1.82, 2.0, 2.21, 2.35], "O154–Al235": [2.46, 2.37, 2.35, 2.32, 2.26, 2.17, 2.13], "F276–H277": [1.06, 1.22, 1.47, 1.73, 1.99, 2.17, 2.3]}}}, "hydrogen's_vibrations_in_r²SCAN": {"moving_atoms_with_all_others_held": ["H277"], "harmonic_modes_per_cm": {"start": [461, 1141, 1649], "top": [457, 511, 1335], "end": [464, 484, 590]}, "note": "The top's unstable mode needs atoms that are held here, so it isn't among these, and the top's zero-point term keeps a mode too many.", "zero_point_energy_to_add_eV": {"barrier": {"H": -0.059, "D": -0.042}, "reverse_barrier": {"H": 0.047, "D": 0.034}, "reaction_energy": {"H": -0.106, "D": -0.075}}}, "rates": {"about": "Estimates as (kT/h) exp(−barrier/kT), with any zero-point term above, and with no entropy or tunnelling. They are for atoms that already lie as at that end, so the supply of a reactant isn't in them. A barrier under 0.15 eV has none, nor has a path with no top between its ends, or an end that is held or that lies over a dip. The isotope ratio is from the harmonic partition functions of the modes above. An error of 0.1 eV is a factor of 18 at 125 °C, and of 6 at 400 °C.", "reverse at 125 °C": {"log10_per_second": {"HSE06": 5.0, "HISS": 4.0, "LC-ωPBE": 4.7, "r²SCAN": 3.8, "r²SCAN+rVV10": 3.7, "RPBE": 5.1}, "spread_in_decades": 1.4, "rate_over_that_with_D_for_every_moving_H": 0.7}, "reverse at 400 °C": {"log10_per_second": {"HSE06": 8.5, "HISS": 7.9, "LC-ωPBE": 8.3, "r²SCAN": 7.8, "r²SCAN+rVV10": 7.7, "RPBE": 8.5}, "spread_in_decades": 0.8, "rate_over_that_with_D_for_every_moving_H": 0.9}}, "electrons_in_HSE06": {"gap of GaN, eV": 3.21, "start": {"iao_charges": {"F276": -0.4, "H277": 0.3, "Ga150": 0.64}, "hirshfeld_spins": {"Ga150": 0.33, "H277": 0.15, "F276": 0.14, "N135": 0.08}, "localised orbitals over the valence edge of GaN": [{"eV": 1.57, "spin": "up", "filling": 1.0, "largest_shares": {"H277": 0.3, "Ga150": 0.19, "F276": 0.11, "N135": 0.09}}, {"eV": 3.73, "spin": "down", "filling": 0.0, "largest_shares": {"H277": 0.18, "Ga150": 0.14, "N135": 0.06, "F276": 0.06}}]}, "top": {"iao_charges": {"F276": -0.44, "H277": 0.14, "Ga150": 0.81}, "hirshfeld_spins": {"H277": 0.28, "F276": 0.23, "Ga150": 0.18, "N135": 0.09}, "localised orbitals over the valence edge of GaN": [{"eV": 0.47, "spin": "up", "filling": 1.0, "largest_shares": {"H277": 0.36, "F276": 0.18, "N135": 0.11, "Ga150": 0.07}}, {"eV": 3.15, "spin": "down", "filling": 0.0, "largest_shares": {"H277": 0.34, "F276": 0.17, "Ga150": 0.11, "N135": 0.09}}]}, "end": {"iao_charges": {"F276": -0.49, "H277": 0.08, "Ga150": 0.96}, "hirshfeld_spins": {"H277": 0.5}, "localised orbitals over the valence edge of GaN": [{"eV": 2.81, "spin": "down", "filling": 0.0, "largest_shares": {"H277": 0.52}}]}}, "ends_in_HSE06": {"start": [{"atom": "F276", "bonds_angstrom": {"H277": 1.044, "Al170": 1.913}, "bond_angles_degrees": [105.9]}, {"atom": "H277", "bonds_angstrom": {"F276": 1.044, "Ga150": 1.829}, "bond_angles_degrees": [133.0]}, {"atom": "Ga150", "bonds_angstrom": {"H277": 1.829, "N132": 1.923, "N135": 1.929, "N134": 1.96}, "bond_angles_degrees": [91.5, 109.9, 110.6, 112.4, 114.1, 115.8]}], "end": [{"atom": "F276", "bonds_angstrom": {"Ga150": 1.849, "Al170": 2.097}, "bond_angles_degrees": [146.7]}, {"atom": "H277", "bonds_angstrom": {}}, {"atom": "Ga150", "bonds_angstrom": {"F276": 1.849, "N132": 1.92, "N134": 1.934, "N135": 1.941}, "bond_angles_degrees": [92.2, 98.1, 110.0, 111.8, 115.8, 128.2]}]}, "near_atoms_in_HSE06_angstrom": {"start": {"H277": [-0.42, -0.43, 0.13], "F276": [-0.13, -1.27, 0.67], "Ga150": [-0.7, -0.14, -1.66], "O175": [-1.28, 0.68, 1.6], "Al170": [-0.61, -0.9, 2.49], "N135": [-0.25, 1.68, -2.13], "N134": [0.68, -1.45, -2.14], "O154": [2.5, -0.96, 0.32], "O151": [1.09, 2.53, 0.47], "Al172": [-0.49, 2.33, 1.45], "Ga136": [1.48, 2.14, -1.4], "O198": [1.19, -0.98, 2.69], "Ga139": [2.43, -0.93, -1.48], "Si238": [2.54, -0.61, 1.86], "N132": [-2.46, -0.72, -2.15], "N125": [2.87, 0.9, -1.97], "Ga149": [0.23, -3.24, -1.57], "O247": [-1.46, -2.47, 2.37], "O164": [0.2, -3.74, 0.23], "O228": [3.21, 0.84, 2.1], "O161": [-2.65, -2.87, 0.28], "Al212": [-1.36, -3.95, 1.12], "Ga120": [-0.22, 1.63, -4.08], "Ga119": [0.68, -1.46, -4.08], "N105": [-0.66, -0.17, -4.68], "Ga117": [-2.45, -0.7, -4.1], "Al246": [2.0, -2.35, 3.92], "Al235": [4.21, -2.85, 1.45]}, "top, those over 0.1 Å from the start": {"H277": [0.0, 0.0, 0.0], "F276": [-0.37, -1.22, 0.51], "Al170": [-0.66, -0.88, 2.37], "O198": [1.12, -1.0, 2.59]}, "end, those over 0.1 Å from the start": {"H277": [1.05, 0.38, 0.0], "F276": [-0.73, -1.03, 0.16], "Ga150": [-0.66, -0.27, -1.53], "O175": [-1.4, 0.87, 1.51], "Al170": [-0.75, -0.71, 2.23], "N135": [-0.27, 1.57, -2.0], "O154": [2.92, -1.14, 0.36], "O198": [0.95, -0.42, 2.06], "Si238": [2.49, -0.49, 1.78], "O247": [-1.45, -2.36, 2.25], "O161": [-2.76, -2.95, 0.28], "Al246": [2.02, -2.54, 4.02], "Al235": [4.06, -2.65, 1.37]}}, "other_routes_in_r²SCAN": ["Its top lies 0.43 eV under the given one's, and in it F276–H277 doesn't change as named."], "run_times": ["r²SCAN relaxation in our DFT code (275 atoms): 123 s on 16 vCPUs (AMD EPYC).", "r²SCAN single point with a search for lower states in our DFT code, 4 runs (274 to 276 atoms): 134 to 789 s each on 16 vCPUs (AMD EPYC, Intel Xeon).", "sketches of the reaction's routes from a model of springs: 3 s on 2 vCPUs (Intel Xeon).", "searches for saddles and their ends with a learned potential, and not DFT (276 atoms): 36 s on one shared H100.", "r²SCAN single point in our DFT code, 3 runs (276 atoms): 169 to 556 s each on 16 vCPUs (AMD EPYC 9755, Intel Xeon, Intel Xeon 6975P-C).", "r²SCAN relaxation of a reaction's end in our DFT code, 9 runs (274 to 276 atoms): 202 to 1,392 s each on 16 vCPUs (AMD EPYC, Intel Xeon).", "search of the reaction's routes with the learned potential PET-MAD (276 atoms): 1,232 s on 16 vCPUs (AMD EPYC).", "r²SCAN elastic band in our DFT code, 2 runs (276 atoms): 2,442 to 5,929 s each on 32 vCPUs (AMD EPYC 9755, Intel Xeon).", "r²SCAN single point with a search for lower states in our DFT code, 2 runs (275 to 276 atoms): 13 to 15 s each on one H100.", "r²SCAN relaxation of a reaction's end in our DFT code (275 atoms): 11 s on one H100.", "HSE06 relaxation in our DFT code (275 atoms): 426 s on 16 vCPUs (AMD EPYC).", "HSE06 single point with a search for lower states in our DFT code (275 atoms): 43 s on one H200.", "HSE06 relaxation of a reaction's end in our DFT code, 4 runs (274 to 276 atoms): 17 to 40 s each on one H100.", "HSE06 elastic band in our DFT code (276 atoms): 217 s on one H100.", "HSE06 single point with a search for lower states in our DFT code, 5 runs (274 to 276 atoms): 39 to 67 s each on one H100.", "HISS single point with a search for lower states in our DFT code, 6 runs (274 to 276 atoms): 54 to 82 s each on one H100.", "RPBE single point with a search for lower states in our DFT code, 5 runs (274 to 276 atoms): 118 to 884 s each on 16 vCPUs (AMD EPYC, Intel Xeon).", "RPBE single point with a search for lower states in our DFT code (275 atoms): 12 s on one H100.", "r²SCAN+rVV10 single point with a search for lower states in our DFT code, 5 runs (274 to 276 atoms): 237 to 770 s each on 16 vCPUs (AMD EPYC, Intel Xeon).", "r²SCAN+rVV10 single point with a search for lower states in our DFT code (275 atoms): 13 s on one H100.", "LC-ωPBE single point with a search for lower states in our DFT code, 6 runs (274 to 276 atoms): 74 to 90 s each on one H100.", "r²SCAN displacements of hydrogen in our DFT code, 3 runs (276 atoms): 663 to 819 s each on 16 vCPUs (AMD EPYC, Intel Xeon, Intel Xeon 6975P-C)."]}